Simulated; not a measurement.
{"formula": "NiRh2O4", "space_group": "I4_1md", "property": "surface energy and band edges", "of": {"face": "(0 0 1)", "terminations": ["Ni, with Rh2O4 at 1.11 Å beneath it as cut", "Rh2O4, with Ni at 1.11 Å beneath it as cut"]}, "method": {"name": "r²SCAN+U (U = 2.4 eV on Ni) on a slab", "program": "dft"}, "notes": ["The cut breaks 10.7 Rh–O (2.04 to 2.06 Å) and 5.4 Ni–O (1.97 Å) bonds per nm², for the two new faces together.", "The slab's two sides differ, so its energy and stress are their means, and any pair of numbers is in the order of the terminations.", "With a U, the d or f electrons at a face may have several states, and no other was sought.", "The slab is bare and stoichiometric. A learned potential (PET-OMat) chose its cut.", "The remaining notes are on the crystal's structure and ground state.", "In our tests on oxides of divalent Mn or Ni, the gap in r²SCAN with a U was mostly too narrow, by up to 1.8 eV.", "r²SCAN+U can choose the wrong magnetic order, or give one to a crystal that really has none.", "With a U, an order of the d orbitals can distort a crystal far more than it really does."], "caution": "Some of these results are doubtful; see the notes after them.", "values": {"mean_surface_energy_J_per_m2": null, "ionisation_energy_eV": null, "electron_affinity_eV": null}, "structure": {"cell": {"a": 6.106, "c": 8.269}, "sites": [["Ni", "4a", 0, 0, 0], ["Rh", "8b", 0, 0.2486, 0.6172], ["O", "8b", 0, 0.2196, 0.3685], ["O", "8b", 0, 0.2723, 0.8628]], "relaxed_in": "r²SCAN+U (U = 2.4 eV on Ni)", "starting_structure": "a calculated one from the Materials Project", "slab": {"atoms": 84, "thickness_A": 24.8, "surface_cell": {"a": 6.11, "b": 6.11, "gamma": 90.0}}}, "ground_state": {"method": "r²SCAN+U", "program": "dft", "energy_above_hull_meV_per_atom": 50, "magnetic_order": "antiferromagnetic"}, "notes_on_the_results": {"notes": ["Those differ slightly, which adds to the error of any difference between the runs, and can by itself fail a check.", "As cut, the slab has an electric field inside, from a polar cut or from charge that passes between its sides, and it wasn't relaxed. Another termination of this face needn't have one. Such a field tilts a slab's levels, and makes its energy depend on its thickness. So its figures are unreliable, and none is given as a value.", "The remaining notes are on the crystal's structure and ground state.", "The crystal's relaxation began in space group I4_1/amd with 14 atoms in the primitive cell, and didn't keep that symmetry."], "on_the_method": {"known_error": "None applies, since it gives no value."}}, "run_times": {"this_property": ["The learned potential PET-OMat, first guess at the structure, which DFT may not use (28 atoms): 9 s on 4 vCPUs (Intel Xeon).", "The learned potential PET-OMat, screening and relaxations of candidate slabs, 4 runs: from 73 s (at most 96 atoms, 1 face) to 9.3 min (at most 184 atoms, 8 faces) on 16 vCPUs, summing to 17 min.", "r²SCAN+U single point, 17 runs (spin-polarised): from 77 s (56 atoms, 16 k-points, cell with vacuum) to 33 min (84 atoms, 81 k-points, cell with vacuum) on 16 vCPUs, summing to 3.3 h.", "r²SCAN+U single point, 3 runs (28 atoms, spin-polarised): from 20 s (48 k-points) to 37 s (54 k-points) on 4 vCPUs, summing to 85 s.", "r²SCAN+U single point, 4 runs (140 atoms, spin-polarised, cell with vacuum): from 17 min to 50 min (both of those: 54 k-points) on 32 vCPUs (AMD EPYC), summing to 2.5 h.", "r²SCAN+U relaxation in a fixed cell, with its SCF unconverged (84 atoms, 6 k-points, spin-polarised, cell with vacuum): 28 min on 16 vCPUs (Intel Xeon).", "r²SCAN+U relaxation in a fixed cell (84 atoms, 6 k-points, spin-polarised, cell with vacuum, 9 steps): 3.9 h on 32 vCPUs (AMD EPYC).", "r²SCAN+U relaxation in a fixed cell, 12 runs (spin-polarised): from 59 s (28 atoms, 40 k-points, 6 steps) to 24 min (84 atoms, 36 k-points, cell with vacuum, 6 steps) on 16 vCPUs, summing to 95 min.", "r²SCAN+U relaxation in a fixed cell (84 atoms, 24 k-points, spin-polarised, cell with vacuum, 6 steps): 24 s on one H100 GPU.", "r²SCAN+U relaxation in a fixed cell (140 atoms, 24 k-points, spin-polarised, cell with vacuum, 7 steps): 23 min on 32 vCPUs (AMD EPYC).", "HSE06 single point with band energies (28 atoms, 32 k-points, bands at 2 k-points, spin-polarised): 1.9 min on 16 vCPUs (AMD EPYC).", "r²SCAN+U single point with band energies (28 atoms, 32 k-points, bands at 1 k-point, spin-polarised): 33 s on 4 vCPUs (AMD EPYC).", "HSE06 single point, with its SCF unconverged (84 atoms, 8 k-points, spin-polarised, cell with vacuum): 40 min on 32 vCPUs (AMD EPYC).", "HSE06 single point, with its SCF unconverged (56 atoms, 16 k-points, spin-polarised, cell with vacuum): 55 min on 16 vCPUs (AMD EPYC).", "HSE06 single point, unfinished (84 atoms, 8 k-points, spin-polarised, cell with vacuum): 20 h on 32 vCPUs (AMD EPYC).", "HSE06 single point, unfinished (56 atoms, 16 k-points, spin-polarised, cell with vacuum): 20 h on 16 vCPUs (AMD EPYC).", "Together these used 1305 vCPU-hours and 24 s of an H100.", "These runs were for 6 cuts of its faces together."]}}